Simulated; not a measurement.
{"formula": "FeC4PH12Br4", "space_group": "F-43m", "property": "magnetic ground state among collinear orders", "method": {"name": "r²SCAN+rVV10", "program": "dft", "known_error": "On insulators without a U in our tests, it told rightly whether a magnet has a net moment or is an antiferromagnet in 124 of 135, missed measured ordered moments by 0.4 μB on average, and gave an order to 9 of 22 that really have none. Its competing phases and elements may have used any of our builds. Put on one zero, their energies agreed within 0.13 meV per atom in nine of ten, but about one magnetic run in fifty ended in another state."}, "notes": ["The moments are spins alone, and a site's is that within a sphere whose radius is about 0.4 of its atom's shortest bond.", "Without a U, the gap in r²SCAN+rVV10 of a compound with moments on an open d shell can be several times too narrow."], "caution": "Some of these results are doubtful; see the notes after them.", "structure": {"cell": {"a": 10.947}, "sites": [["Fe", "4a", 0, 0, 0], ["C", "16e", 0.4058, 0.4058, 0.4058], ["P", "4b", 0.5, 0.5, 0.5], ["H", "48h", 0.1515, 0.1515, 0.4638], ["Br", "16e", 0.8763, 0.8763, 0.8763]], "relaxed_in": "r²SCAN+rVV10", "starting_structure": "a calculated one from the Materials Project"}, "values": {"magnetic_order": "antiferromagnetic", "kind_of_order_is_decided_in_this_method": true, "net_moment_μB_per_formula_unit": 0.0, "site_moments_μB": {"Fe": [3.77, -3.77], "Br": [0.15, -0.15]}, "list_of_orders": [{"order": "the ground state's order (spins opposed in 2/3 of the Fe–Fe pairs at 7.75 Å)", "energy_meV_per_magnetic_atom": -14.8}, {"order": "spins opposed in half of the Fe–Fe pairs at 7.75 Å", "energy_meV_per_magnetic_atom": -11.1}, {"order": "parallel spins", "energy_meV_per_magnetic_atom": 0}, {"order": "no moments", "energy_meV_per_magnetic_atom": 2916}]}, "ground_state": {"method": "r²SCAN+rVV10", "program": "dft", "energy_above_hull_meV_per_atom": 0}, "notes_on_the_results": {"notes": ["By their coarse meshes of k-points, the list's energies can be several meV off.", "Spins are opposed in 2/3 of the Fe–Fe pairs at 7.74 Å and in none at 10.95 Å. The spins form alternating (100) layers, 5.5 Å apart. With its spins parallel, the net moment is 5.00 μB per formula unit, which counts the spin outside the spheres too.", "This is the lowest state found from seven collinear starts. The list's distances and energies, per Fe, are from rougher runs with fewer k-points, on the structure relaxed from parallel spins. With the two compared states relaxed and with the full k-points, this state lies 15.1 meV per Fe below parallel spins. In the list, the state at +2916 is a metal."]}}